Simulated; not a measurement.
{"material": "amorphous Nb₀.₈Mg₀.₂O₁.₈₉N₀.₂₁ on 4H-SiC", "family": "amorphous insulators on GaN and silicon carbide", "design": {"channel": "4H-SiC", "host": "Nb", "guest": "Mg", "share": 0.2, "nitrogen": 0.1}, "what": "one periodic stack of amorphous Nb₀.₈Mg₀.₂O₁.₈₉N₀.₂₁ and 4H-SiC(0001), with two interfaces", "formula": "Mg6Nb24C120H24N8O66Si120", "method": "Quenched from the melt with the learned potential PET-MAD, and partly relaxed in r²SCAN with the channel's inner planes held. The barriers use this stack's line-up, HSE06 edges for the channel, and dielectric-dependent PBE0 edges for the vibrating glass. The channel is two mirrored halves, whose backs are capped with hydrogen and face each other across a gap.", "check_against_measurements": {"summary": "Barriers for holes were compared with 18 photoemission values from three groups, mostly of simple oxides on GaN. A change of insulator within one group's values was 0.63 eV off, against 1.03 eV for predicting no change, but among the metal oxides alone it was hardly better than predicting no change. Barriers for electrons failed the same check (1.6 eV off, no better than no change), and oxynitrides, the interface's own dipole and the other properties are unchecked.", "properties": {"barrier for holes": {"bar": "missed, with an error in a change of 0.63 eV, where 0.5 was allowed and predicting no change gives 1.03", "least_change_taken_as_resolved": "0.65 eV"}}, "failed": {"barrier for electrons": "an error in a change of 1.63 eV, against a bar of 0.50 and 1.60 for predicting no change"}}, "known_limit": "Against 12 measured cases on GaN and SiC, ten of this method's conduction edges were within about 0.8 eV, as often high as low. MgO's was about 3 eV too low, and that of an oxide of Al and Ti 1.5 eV too high. So a change in the barrier for electrons between insulators was no better than predicting none.", "caveats": ["By our own rule, a cell is partly crystallised if its cations' strongest Bragg peak is over half a perfect crystal's. Glassy ones have 0.15 to 0.4 of it, and some lie between.", "The hybrid's gaps of these glasses can miss those of real films by about 2 eV either way. Silica's is 9.9 eV against a measured 8.9 (Afanas'ev and Stesmans, 2000), and MgO's barriers on GaN are 2.3 eV for holes and 0.1 for electrons, against a measured 1.2 and 2.8 (Supardan and colleagues, 2019)."], "quench_ps": 13.8, "partly_crystallised": false, "strongest_bragg_peak_of_the_cations": 0.248, "barriers_ev": {"electrons": 0.107, "holes": 1.509}, "r2scan_gap_at_one_k_point_ev": 1.845, "largest_force_left_ev_angstrom": 0.911, "structure_from_learned_potential": {"lattice_angstrom": [[9.228, 5.328, 0.0], [-9.228, 5.328, 0.0], [0.0, 0.0, 45.505]], "sites_fractional": [["Si", 0.9945, 0.4975, 0.6023], ["Si", 0.1653, 0.8328, 0.6033], ["Si", 0.9975, 0.9973, 0.6028], ["Si", 0.1669, 0.3374, 0.6027], ["Si", 0.3334, 0.6669, 0.6033], ["Si", 0.3315, 0.1657, 0.6021], ["Si", 0.4965, 0.4976, 0.6012], ["Si", 0.665, 0.8351, 0.6033], ["Si", 0.4977, 0.997, 0.6026], ["Si", 0.6641, 0.3344, 0.6015], ["Si", 0.8317, 0.6685, 0.5991], ["Si", 0.8339, 0.1627, 0.604], ["C", 0.1649, 0.6643, 0.5897], ["C", 0.333, 0.9999, 0.5886], ["C", 0.1642, 0.1671, 0.5895], ["C", 0.3322, 0.5015, 0.5881], ["C", 0.498, 0.8318, 0.5885], ["C", 0.4975, 0.3316, 0.5876], ["C", 0.663, 0.6672, 0.5885], ["C", 0.8325, 0.9982, 0.5885], ["C", 0.6669, 0.1663, 0.5901], ["C", 0.8309, 0.4995, 0.5873], ["C", 0.9999, 0.8343, 0.5878], ["C", 0.9976, 0.332, 0.5894], ["Si", 0.1666, 0.6662, 0.5476], ["Si", 0.3334, 0.9999, 0.5472], ["Si", 0.1659, 0.1667, 0.5474], ["Si", 0.333, 0.5005, 0.5469], ["Si", 0.4994, 0.8328, 0.5471], ["Si", 0.4994, 0.3328, 0.5466], ["Si", 0.6657, 0.6671, 0.5468], ["Si", 0.8332, 0.9996, 0.5472], ["Si", 0.6668, 0.1664, 0.5476], ["Si", 0.833, 0.4997, 0.5464], ["Si", 0.0004, 0.8341, 0.5467], ["Si", 0.9994, 0.3328, 0.5474], ["C", 0.1667, 0.5, 0.5332], ["C", 0.3333, 0.8333, 0.5332], ["C", 0.1667, 1.0, 0.5332], ["C", 0.3333, 0.3333, 0.5332], ["C", 0.5, 0.6667, 0.5332], ["C", 0.5, 0.1667, 0.5332], ["C", 0.6667, 0.5, 0.5332], ["C", 0.8333, 0.8333, 0.5332], ["C", 0.6667, 1.0, 0.5332], ["C", 0.8333, 0.3333, 0.5332], ["C", 0.0, 0.6667, 0.5332], ["C", 0.0, 0.1667, 0.5332], ["Si", 0.1667, 0.5, 0.4916], ["Si", 0.3333, 0.8333, 0.4916], ["Si", 0.1667, 1.0, 0.4916], ["Si", 0.3333, 0.3333, 0.4916], ["Si", 0.5, 0.6667, 0.4916], ["Si", 0.5, 0.1667, 0.4916], ["Si", 0.6667, 0.5, 0.4916], ["Si", 0.8333, 0.8333, 0.4916], ["Si", 0.6667, 1.0, 0.4916], ["Si", 0.8333, 0.3333, 0.4916], ["Si", 0.0, 0.6667, 0.4916], ["Si", 0.0, 0.1667, 0.4916], ["C", 0.1667, 0.6667, 0.4777], ["C", 0.3333, 0.0, 0.4777], ["C", 0.1667, 0.1667, 0.4777], ["C", 0.3333, 0.5, 0.4777], ["C", 0.5, 0.8333, 0.4777], ["C", 0.5, 0.3333, 0.4777], ["C", 0.6667, 0.6667, 0.4777], ["C", 0.8333, 0.0, 0.4777], ["C", 0.6667, 0.1667, 0.4777], ["C", 0.8333, 0.5, 0.4777], ["C", 0.0, 0.8333, 0.4777], ["C", 0.0, 0.3333, 0.4777], ["Si", 0.1667, 0.6667, 0.4362], ["Si", 0.3333, 0.0, 0.4362], ["Si", 0.1667, 0.1667, 0.4362], ["Si", 0.3333, 0.5, 0.4362], ["Si", 0.5, 0.8333, 0.4362], ["Si", 0.5, 0.3333, 0.4362], ["Si", 0.6667, 0.6667, 0.4362], ["Si", 0.8333, 0.0, 0.4362], ["Si", 0.6667, 0.1667, 0.4362], ["Si", 0.8333, 0.5, 0.4362], ["Si", 0.0, 0.8333, 0.4362], ["Si", 0.0, 0.3333, 0.4362], ["C", 1.0, 0.5, 0.4225], ["C", 0.1667, 0.8333, 0.4225], ["C", 0.0, 0.0, 0.4225], ["C", 0.1667, 0.3333, 0.4225], ["C", 0.3333, 0.6667, 0.4225], ["C", 0.3333, 0.1667, 0.4225], ["C", 0.5, 0.5, 0.4225], ["C", 0.6667, 0.8333, 0.4225], ["C", 0.5, 1.0, 0.4225], ["C", 0.6667, 0.3333, 0.4225], ["C", 0.8333, 0.6667, 0.4225], ["C", 0.8333, 0.1667, 0.4225], ["Si", 1.0, 0.5, 0.3809], ["Si", 0.1667, 0.8333, 0.3809], ["Si", 0.0, 0.0, 0.3809], ["Si", 0.1667, 0.3333, 0.3809], ["Si", 0.3333, 0.6667, 0.3809], ["Si", 0.3333, 0.1667, 0.3809], ["Si", 0.5, 0.5, 0.3809], ["Si", 0.6667, 0.8333, 0.3809], ["Si", 0.5, 1.0, 0.3809], ["Si", 0.6667, 0.3333, 0.3809], ["Si", 0.8333, 0.6667, 0.3809], ["Si", 0.8333, 0.1667, 0.3809], ["C", 0.1667, 0.6667, 0.367], ["C", 0.3333, 0.0, 0.367], ["C", 0.1667, 0.1667, 0.367], ["C", 0.3333, 0.5, 0.367], ["C", 0.5, 0.8333, 0.367], ["C", 0.5, 0.3333, 0.367], ["C", 0.6667, 0.6667, 0.367], ["C", 0.8333, 0.0, 0.367], ["C", 0.6667, 0.1667, 0.367], ["C", 0.8333, 0.5, 0.367], ["C", 0.0, 0.8333, 0.367], ["C", 0.0, 0.3333, 0.367], ["H", 0.1667, 0.6667, 0.3435], ["H", 0.3333, 0.0, 0.3435], ["H", 0.1667, 0.1667, 0.3435], ["H", 0.3333, 0.5, 0.3435], ["H", 0.5, 0.8333, 0.3435], ["H", 0.5, 0.3333, 0.3435], ["H", 0.6667, 0.6667, 0.3435], ["H", 0.8333, 0.0, 0.3435], ["H", 0.6667, 0.1667, 0.3435], ["H", 0.8333, 0.5, 0.3435], ["H", 0.0, 0.8333, 0.3435], ["H", 0.0, 0.3333, 0.3435], ["Si", 0.9994, 0.5074, 0.9947], ["Si", 0.1679, 0.8362, 1.0], ["Si", 0.9962, 0.9984, 0.9995], ["Si", 0.1656, 0.3348, 0.9995], ["Si", 0.3347, 0.6726, 0.9997], ["Si", 0.3345, 0.1688, 0.0008], ["Si", 0.5038, 0.5074, 0.9974], ["Si", 0.6666, 0.8364, 0.0009], ["Si", 0.5074, 0.008, 0.9988], ["Si", 0.6679, 0.3374, 0.0009], ["Si", 0.8363, 0.6722, 0.0003], ["Si", 0.8334, 0.1701, 0.9993], ["C", 0.1667, 0.6691, 0.0125], ["C", 0.3368, 0.0029, 0.0128], ["C", 0.1653, 0.1669, 0.0135], ["C", 0.3341, 0.5027, 0.0122], ["C", 0.5008, 0.8384, 0.0138], ["C", 0.4997, 0.338, 0.0129], ["C", 0.6681, 0.6701, 0.0138], ["C", 0.8338, 0.0037, 0.0135], ["C", 0.6698, 0.1716, 0.0143], ["C", 0.8349, 0.5044, 0.0132], ["C", 0.0022, 0.8371, 0.0141], ["C", 0.0003, 0.3385, 0.0116], ["Si", 0.166, 0.6664, 0.0545], ["Si", 0.3341, 0.0002, 0.055], ["Si", 0.1661, 0.1665, 0.0552], ["Si", 0.3336, 0.5004, 0.0546], ["Si", 0.4999, 0.8344, 0.0552], ["Si", 0.5, 0.3347, 0.055], ["Si", 0.6665, 0.6666, 0.0552], ["Si", 0.8337, 0.0008, 0.0552], ["Si", 0.6674, 0.1674, 0.0554], ["Si", 0.8343, 0.5008, 0.0547], ["Si", 0.0003, 0.8339, 0.0554], ["Si", 0.9999, 0.335, 0.0542], ["C", 0.1667, 0.5, 0.069], ["C", 0.3333, 0.8333, 0.069], ["C", 0.1667, 1.0, 0.069], ["C", 0.3333, 0.3333, 0.069], ["C", 0.5, 0.6667, 0.069], ["C", 0.5, 0.1667, 0.069], ["C", 0.6667, 0.5, 0.069], ["C", 0.8333, 0.8333, 0.069], ["C", 0.6667, 1.0, 0.069], ["C", 0.8333, 0.3333, 0.069], ["C", 0.0, 0.6667, 0.069], ["C", 0.0, 0.1667, 0.069], ["Si", 0.1667, 0.5, 0.1107], ["Si", 0.3333, 0.8333, 0.1107], ["Si", 0.1667, 1.0, 0.1107], ["Si", 0.3333, 0.3333, 0.1107], ["Si", 0.5, 0.6667, 0.1107], ["Si", 0.5, 0.1667, 0.1107], ["Si", 0.6667, 0.5, 0.1107], ["Si", 0.8333, 0.8333, 0.1107], ["Si", 0.6667, 1.0, 0.1107], ["Si", 0.8333, 0.3333, 0.1107], ["Si", 0.0, 0.6667, 0.1107], ["Si", 0.0, 0.1667, 0.1107], ["C", 0.1667, 0.6667, 0.1245], ["C", 0.3333, 0.0, 0.1245], ["C", 0.1667, 0.1667, 0.1245], ["C", 0.3333, 0.5, 0.1245], ["C", 0.5, 0.8333, 0.1245], ["C", 0.5, 0.3333, 0.1245], ["C", 0.6667, 0.6667, 0.1245], ["C", 0.8333, 0.0, 0.1245], ["C", 0.6667, 0.1667, 0.1245], ["C", 0.8333, 0.5, 0.1245], ["C", 0.0, 0.8333, 0.1245], ["C", 0.0, 0.3333, 0.1245], ["Si", 0.1667, 0.6667, 0.166], ["Si", 0.3333, 0.0, 0.166], ["Si", 0.1667, 0.1667, 0.166], ["Si", 0.3333, 0.5, 0.166], ["Si", 0.5, 0.8333, 0.166], ["Si", 0.5, 0.3333, 0.166], ["Si", 0.6667, 0.6667, 0.166], ["Si", 0.8333, 0.0, 0.166], ["Si", 0.6667, 0.1667, 0.166], ["Si", 0.8333, 0.5, 0.166], ["Si", 0.0, 0.8333, 0.166], ["Si", 0.0, 0.3333, 0.166], ["C", 1.0, 0.5, 0.1797], ["C", 0.1667, 0.8333, 0.1797], ["C", 0.0, 0.0, 0.1797], ["C", 0.1667, 0.3333, 0.1797], ["C", 0.3333, 0.6667, 0.1797], ["C", 0.3333, 0.1667, 0.1797], ["C", 0.5, 0.5, 0.1797], ["C", 0.6667, 0.8333, 0.1797], ["C", 0.5, 1.0, 0.1797], ["C", 0.6667, 0.3333, 0.1797], ["C", 0.8333, 0.6667, 0.1797], ["C", 0.8333, 0.1667, 0.1797], ["Si", 1.0, 0.5, 0.2213], ["Si", 0.1667, 0.8333, 0.2213], ["Si", 0.0, 0.0, 0.2213], ["Si", 0.1667, 0.3333, 0.2213], ["Si", 0.3333, 0.6667, 0.2213], ["Si", 0.3333, 0.1667, 0.2213], ["Si", 0.5, 0.5, 0.2213], ["Si", 0.6667, 0.8333, 0.2213], ["Si", 0.5, 1.0, 0.2213], ["Si", 0.6667, 0.3333, 0.2213], ["Si", 0.8333, 0.6667, 0.2213], ["Si", 0.8333, 0.1667, 0.2213], ["C", 0.1667, 0.6667, 0.2352], ["C", 0.3333, 0.0, 0.2352], ["C", 0.1667, 0.1667, 0.2352], ["C", 0.3333, 0.5, 0.2352], ["C", 0.5, 0.8333, 0.2352], ["C", 0.5, 0.3333, 0.2352], ["C", 0.6667, 0.6667, 0.2352], ["C", 0.8333, 0.0, 0.2352], ["C", 0.6667, 0.1667, 0.2352], ["C", 0.8333, 0.5, 0.2352], ["C", 0.0, 0.8333, 0.2352], ["C", 0.0, 0.3333, 0.2352], ["H", 0.1667, 0.6667, 0.2587], ["H", 0.3333, 0.0, 0.2587], ["H", 0.1667, 0.1667, 0.2587], ["H", 0.3333, 0.5, 0.2587], ["H", 0.5, 0.8333, 0.2587], ["H", 0.5, 0.3333, 0.2587], ["H", 0.6667, 0.6667, 0.2587], ["H", 0.8333, 0.0, 0.2587], ["H", 0.6667, 0.1667, 0.2587], ["H", 0.8333, 0.5, 0.2587], ["H", 0.0, 0.8333, 0.2587], ["H", 0.0, 0.3333, 0.2587], ["O", 0.5647, 0.6041, 0.7407], ["Nb", 0.6953, 0.5624, 0.7738], ["Nb", 0.8606, 0.2108, 0.863], ["O", 0.6636, 0.3332, 0.9648], ["Nb", 0.3099, 0.3101, 0.7736], ["O", 0.6667, 0.8483, 0.639], ["O", 0.1389, 0.9514, 0.8488], ["O", 0.4003, 0.478, 0.8518], ["N", 0.7073, 0.9772, 0.7731], ["Nb", 0.0118, 0.7945, 0.935], ["N", 0.0931, 0.6287, 0.7357], ["O", 0.5002, 0.1344, 0.9146], ["O", 0.0604, 0.4771, 0.7827], ["O", 0.5254, 0.7826, 0.8287], ["O", 0.3684, 0.5677, 0.9074], ["Nb", 0.653, 0.6474, 0.7056], ["O", 0.0827, 0.7564, 0.8124], ["Nb", 0.8453, 0.5424, 0.6611], ["O", 0.5658, 0.4473, 0.9003], ["O", 0.3246, 0.4572, 0.7946], ["O", 0.1631, 0.8385, 0.6379], ["Nb", 0.0078, 0.5394, 0.8164], ["O", 0.0067, 0.1428, 0.8635], ["Nb", 0.1361, 0.0852, 0.8755], ["O", 0.8019, 0.8281, 0.6923], ["O", 0.9659, 0.4899, 0.6383], ["O", 0.6606, 0.8379, 0.965], ["O", 0.6217, 0.8154, 0.9093], ["O", 0.2197, 0.1377, 0.7971], ["Mg", 0.1658, 0.9832, 0.6622], ["O", 0.5342, 0.0345, 0.9632], ["Nb", 0.9495, 0.5288, 0.8975], ["O", 0.462, 0.1682, 0.6858], ["O", 0.9661, 0.6691, 0.6873], ["O", 0.4084, 0.9342, 0.8662], ["O", 0.668, 0.2198, 0.8598], ["Mg", 0.7832, 0.9764, 0.9355], ["N", 0.0796, 0.975, 0.9101], ["O", 0.179, 0.3659, 0.6385], ["N", 0.6638, 0.4858, 0.6858], ["O", 0.162, 0.3113, 0.9629], ["Nb", 0.3953, 0.4244, 0.8889], ["Nb", 0.3766, 0.0642, 0.7201], ["N", 0.5366, 0.0745, 0.7412], ["Nb", 0.0309, 0.7508, 0.7286], ["O", 0.3552, 0.3672, 0.6861], ["Nb", 0.5025, 0.8569, 0.6691], ["Nb", 0.1636, 0.1529, 0.9442], ["O", 0.9865, 0.3746, 0.8881], ["O", 0.3454, 0.6684, 0.6404], ["O", 0.3547, 0.6874, 0.9635], ["O", 0.9997, 0.1321, 0.6911], ["Nb", 0.8603, 0.015, 0.6688], ["O", 0.3538, 0.2023, 0.8674], ["Nb", 0.062, 0.4233, 0.7412], ["Mg", 0.5703, 0.8721, 0.8704], ["N", 0.8718, 0.2787, 0.7353], ["Nb", 0.707, 0.8901, 0.8087], ["O", 0.8295, 0.6674, 0.6354], ["Nb", 0.6813, 0.1922, 0.9371], ["Mg", 0.1875, 0.7872, 0.8588], ["O", 0.1143, 0.723, 0.905], ["Nb", 0.4901, 0.3365, 0.6653], ["O", 0.77, 0.3737, 0.9157], ["O", 0.6799, 0.9908, 0.6928], ["O", 0.6602, 0.3526, 0.6376], ["O", 0.9953, 0.5216, 0.9598], ["N", 0.9888, 0.991, 0.9601], ["O", 0.9179, 0.3322, 0.8311], ["O", 0.7432, 0.017, 0.8444], ["O", 0.4918, 0.6649, 0.6849], ["O", 0.9336, 0.5653, 0.8588], ["Nb", 0.0808, 0.9314, 0.8029], ["O", 0.333, 0.1703, 0.6382], ["O", 0.8459, 0.685, 0.9642], ["O", 0.1762, 0.9285, 0.7057], ["O", 0.7531, 0.1139, 0.9065], ["O", 0.3363, 0.187, 0.7393], ["O", 0.1653, 0.4777, 0.6973], ["O", 0.1868, 0.6151, 0.8366], ["O", 0.4813, 0.4793, 0.6369], ["Nb", 0.4853, 0.1306, 0.8749], ["N", 0.5231, 0.5337, 0.9593], ["O", 0.3222, 0.1642, 0.9637], ["O", 0.3901, 0.8764, 0.6945], ["O", 0.6826, 0.6994, 0.7956], ["O", 0.2149, 0.2565, 0.9061], ["O", 0.8202, 0.1608, 0.9625], ["O", 0.5228, 0.3854, 0.7758], ["O", 0.8451, 0.1466, 0.6395], ["O", 0.8571, 0.6471, 0.9124], ["Mg", 0.6878, 0.5006, 0.9376], ["O", 0.1571, 0.84, 0.9637], ["O", 0.9142, 0.9327, 0.8108], ["Nb", 0.7099, 0.0793, 0.7376], ["Nb", 0.4952, 0.6763, 0.9398], ["O", 0.9967, 0.9926, 0.6394], ["O", 0.4963, 0.9782, 0.6385], ["O", 0.1765, 0.3297, 0.7476], ["Mg", 0.3532, 0.5913, 0.8259], ["Nb", 0.292, 0.4934, 0.6699], ["O", 0.0682, 0.8823, 0.7631], ["O", 0.8146, 0.6457, 0.7369], ["O", 0.8293, 0.5308, 0.7938]]}, "structure_after_r2scan": {"lattice_angstrom": [[9.228, 5.328, 0.0], [-9.228, 5.328, 0.0], [0.0, 0.0, 45.505]], "sites_fractional": [["Si", 0.9941, 0.4934, 0.602], ["Si", 0.1646, 0.8286, 0.6034], ["Si", 0.9976, 0.9937, 0.6027], ["Si", 0.1661, 0.3333, 0.6025], ["Si", 0.3326, 0.663, 0.6031], ["Si", 0.3308, 0.1615, 0.6022], ["Si", 0.4951, 0.4932, 0.6018], ["Si", 0.665, 0.8315, 0.6031], ["Si", 0.4971, 0.9935, 0.6026], ["Si", 0.6634, 0.3301, 0.6011], ["Si", 0.8317, 0.6656, 0.5996], ["Si", 0.834, 0.1595, 0.6042], ["C", 0.1645, 0.661, 0.5897], ["C", 0.3323, 0.9962, 0.5887], ["C", 0.1642, 0.164, 0.5896], ["C", 0.3319, 0.4981, 0.5883], ["C", 0.4978, 0.8289, 0.5886], ["C", 0.4968, 0.3284, 0.5879], ["C", 0.6624, 0.6633, 0.589], ["C", 0.8325, 0.9953, 0.5887], ["C", 0.6668, 0.1628, 0.5902], ["C", 0.8303, 0.4968, 0.5875], ["C", 0.9997, 0.831, 0.5879], ["C", 0.9972, 0.3285, 0.5892], ["Si", 0.1665, 0.6657, 0.5475], ["Si", 0.3333, 0.9993, 0.5472], ["Si", 0.1659, 0.1661, 0.5474], ["Si", 0.333, 0.5, 0.5469], ["Si", 0.4993, 0.8322, 0.5471], ["Si", 0.4992, 0.3323, 0.5467], ["Si", 0.6655, 0.6663, 0.547], ["Si", 0.8333, 0.9992, 0.5472], ["Si", 0.6668, 0.1657, 0.5475], ["Si", 0.8329, 0.4994, 0.5464], ["Si", 0.0003, 0.8334, 0.5468], ["Si", 0.9994, 0.3321, 0.5473], ["C", 0.1667, 0.5, 0.5332], ["C", 0.3333, 0.8333, 0.5332], ["C", 0.1667, 1.0, 0.5332], ["C", 0.3333, 0.3333, 0.5332], ["C", 0.5, 0.6667, 0.5332], ["C", 0.5, 0.1667, 0.5332], ["C", 0.6667, 0.5, 0.5332], ["C", 0.8333, 0.8333, 0.5332], ["C", 0.6667, 1.0, 0.5332], ["C", 0.8333, 0.3333, 0.5332], ["C", 0.0, 0.6667, 0.5332], ["C", 0.0, 0.1667, 0.5332], ["Si", 0.1667, 0.5, 0.4916], ["Si", 0.3333, 0.8333, 0.4916], ["Si", 0.1667, 1.0, 0.4916], ["Si", 0.3333, 0.3333, 0.4916], ["Si", 0.5, 0.6667, 0.4916], ["Si", 0.5, 0.1667, 0.4916], ["Si", 0.6667, 0.5, 0.4916], ["Si", 0.8333, 0.8333, 0.4916], ["Si", 0.6667, 1.0, 0.4916], ["Si", 0.8333, 0.3333, 0.4916], ["Si", 0.0, 0.6667, 0.4916], ["Si", 0.0, 0.1667, 0.4916], ["C", 0.1667, 0.6667, 0.4777], ["C", 0.3333, 0.0, 0.4777], ["C", 0.1667, 0.1667, 0.4777], ["C", 0.3333, 0.5, 0.4777], ["C", 0.5, 0.8333, 0.4777], ["C", 0.5, 0.3333, 0.4777], ["C", 0.6667, 0.6667, 0.4777], ["C", 0.8333, 0.0, 0.4777], ["C", 0.6667, 0.1667, 0.4777], ["C", 0.8333, 0.5, 0.4777], ["C", 0.0, 0.8333, 0.4777], ["C", 0.0, 0.3333, 0.4777], ["Si", 0.1667, 0.6667, 0.4362], ["Si", 0.3333, 0.0, 0.4362], ["Si", 0.1667, 0.1667, 0.4362], ["Si", 0.3333, 0.5, 0.4362], ["Si", 0.5, 0.8333, 0.4362], ["Si", 0.5, 0.3333, 0.4362], ["Si", 0.6667, 0.6667, 0.4362], ["Si", 0.8333, 0.0, 0.4362], ["Si", 0.6667, 0.1667, 0.4362], ["Si", 0.8333, 0.5, 0.4362], ["Si", 0.0, 0.8333, 0.4362], ["Si", 0.0, 0.3333, 0.4362], ["C", 1.0, 0.5, 0.4225], ["C", 0.1667, 0.8333, 0.4225], ["C", 0.0, 0.0, 0.4225], ["C", 0.1667, 0.3333, 0.4225], ["C", 0.3333, 0.6667, 0.4225], ["C", 0.3333, 0.1667, 0.4225], ["C", 0.5, 0.5, 0.4225], ["C", 0.6667, 0.8333, 0.4225], ["C", 0.5, 1.0, 0.4225], ["C", 0.6667, 0.3333, 0.4225], ["C", 0.8333, 0.6667, 0.4225], ["C", 0.8333, 0.1667, 0.4225], ["Si", 1.0, 0.5, 0.3809], ["Si", 0.1667, 0.8333, 0.3809], ["Si", 0.0, 0.0, 0.3809], ["Si", 0.1667, 0.3333, 0.3809], ["Si", 0.3333, 0.6667, 0.3809], ["Si", 0.3333, 0.1667, 0.3809], ["Si", 0.5, 0.5, 0.3809], ["Si", 0.6667, 0.8333, 0.3809], ["Si", 0.5, 1.0, 0.3809], ["Si", 0.6667, 0.3333, 0.3809], ["Si", 0.8333, 0.6667, 0.3809], ["Si", 0.8333, 0.1667, 0.3809], ["C", 0.1667, 0.6667, 0.367], ["C", 0.3333, 0.0, 0.367], ["C", 0.1667, 0.1667, 0.367], ["C", 0.3333, 0.5, 0.367], ["C", 0.5, 0.8333, 0.367], ["C", 0.5, 0.3333, 0.367], ["C", 0.6667, 0.6667, 0.367], ["C", 0.8333, 0.0, 0.367], ["C", 0.6667, 0.1667, 0.367], ["C", 0.8333, 0.5, 0.367], ["C", 0.0, 0.8333, 0.367], ["C", 0.0, 0.3333, 0.367], ["H", 0.1667, 0.6667, 0.3435], ["H", 0.3333, 0.0, 0.3435], ["H", 0.1667, 0.1667, 0.3435], ["H", 0.3333, 0.5, 0.3435], ["H", 0.5, 0.8333, 0.3435], ["H", 0.5, 0.3333, 0.3435], ["H", 0.6667, 0.6667, 0.3435], ["H", 0.8333, 0.0, 0.3435], ["H", 0.6667, 0.1667, 0.3435], ["H", 0.8333, 0.5, 0.3435], ["H", 0.0, 0.8333, 0.3435], ["H", 0.0, 0.3333, 0.3435], ["Si", 0.0027, 0.5108, 0.9968], ["Si", 0.1701, 0.8399, 0.0009], ["Si", 0.9938, 0.0011, 0.9999], ["Si", 0.1689, 0.3349, 0.9994], ["Si", 0.3357, 0.6708, 0.0001], ["Si", 0.3344, 0.1676, 0.001], ["Si", 0.5054, 0.5049, 0.9985], ["Si", 0.6652, 0.8352, 0.0001], ["Si", 0.5061, 0.005, 0.0001], ["Si", 0.6669, 0.3331, 0.0005], ["Si", 0.8372, 0.6728, 0.0], ["Si", 0.8333, 0.1708, 0.0003], ["C", 0.1686, 0.6706, 0.0131], ["C", 0.3378, 0.0036, 0.0137], ["C", 0.1659, 0.1672, 0.0139], ["C", 0.3353, 0.5021, 0.0128], ["C", 0.5005, 0.8361, 0.0141], ["C", 0.5006, 0.3361, 0.0131], ["C", 0.6697, 0.6706, 0.0137], ["C", 0.8307, 0.0029, 0.0139], ["C", 0.6692, 0.1702, 0.015], ["C", 0.8347, 0.5032, 0.0129], ["C", 0.002, 0.8385, 0.014], ["C", 0.003, 0.3407, 0.0113], ["Si", 0.1667, 0.6668, 0.0549], ["Si", 0.3343, 0.0005, 0.0553], ["Si", 0.1662, 0.1665, 0.0553], ["Si", 0.3338, 0.5001, 0.0548], ["Si", 0.5, 0.8338, 0.0553], ["Si", 0.5, 0.3341, 0.055], ["Si", 0.6671, 0.667, 0.0551], ["Si", 0.8326, 0.0002, 0.0553], ["Si", 0.667, 0.167, 0.0557], ["Si", 0.8338, 0.5004, 0.0547], ["Si", 0.0, 0.8343, 0.0553], ["Si", 0.0005, 0.3353, 0.0543], ["C", 0.1667, 0.5, 0.069], ["C", 0.3333, 0.8333, 0.069], ["C", 0.1667, 1.0, 0.069], ["C", 0.3333, 0.3333, 0.069], ["C", 0.5, 0.6667, 0.069], ["C", 0.5, 0.1667, 0.069], ["C", 0.6667, 0.5, 0.069], ["C", 0.8333, 0.8333, 0.069], ["C", 0.6667, 1.0, 0.069], ["C", 0.8333, 0.3333, 0.069], ["C", 0.0, 0.6667, 0.069], ["C", 0.0, 0.1667, 0.069], ["Si", 0.1667, 0.5, 0.1107], ["Si", 0.3333, 0.8333, 0.1107], ["Si", 0.1667, 1.0, 0.1107], ["Si", 0.3333, 0.3333, 0.1107], ["Si", 0.5, 0.6667, 0.1107], ["Si", 0.5, 0.1667, 0.1107], ["Si", 0.6667, 0.5, 0.1107], ["Si", 0.8333, 0.8333, 0.1107], ["Si", 0.6667, 1.0, 0.1107], ["Si", 0.8333, 0.3333, 0.1107], ["Si", 0.0, 0.6667, 0.1107], ["Si", 0.0, 0.1667, 0.1107], ["C", 0.1667, 0.6667, 0.1245], ["C", 0.3333, 0.0, 0.1245], ["C", 0.1667, 0.1667, 0.1245], ["C", 0.3333, 0.5, 0.1245], ["C", 0.5, 0.8333, 0.1245], ["C", 0.5, 0.3333, 0.1245], ["C", 0.6667, 0.6667, 0.1245], ["C", 0.8333, 0.0, 0.1245], ["C", 0.6667, 0.1667, 0.1245], ["C", 0.8333, 0.5, 0.1245], ["C", 0.0, 0.8333, 0.1245], ["C", 0.0, 0.3333, 0.1245], ["Si", 0.1667, 0.6667, 0.166], ["Si", 0.3333, 0.0, 0.166], ["Si", 0.1667, 0.1667, 0.166], ["Si", 0.3333, 0.5, 0.166], ["Si", 0.5, 0.8333, 0.166], ["Si", 0.5, 0.3333, 0.166], ["Si", 0.6667, 0.6667, 0.166], ["Si", 0.8333, 0.0, 0.166], ["Si", 0.6667, 0.1667, 0.166], ["Si", 0.8333, 0.5, 0.166], ["Si", 0.0, 0.8333, 0.166], ["Si", 0.0, 0.3333, 0.166], ["C", 1.0, 0.5, 0.1797], ["C", 0.1667, 0.8333, 0.1797], ["C", 0.0, 0.0, 0.1797], ["C", 0.1667, 0.3333, 0.1797], ["C", 0.3333, 0.6667, 0.1797], ["C", 0.3333, 0.1667, 0.1797], ["C", 0.5, 0.5, 0.1797], ["C", 0.6667, 0.8333, 0.1797], ["C", 0.5, 1.0, 0.1797], ["C", 0.6667, 0.3333, 0.1797], ["C", 0.8333, 0.6667, 0.1797], ["C", 0.8333, 0.1667, 0.1797], ["Si", 1.0, 0.5, 0.2213], ["Si", 0.1667, 0.8333, 0.2213], ["Si", 0.0, 0.0, 0.2213], ["Si", 0.1667, 0.3333, 0.2213], ["Si", 0.3333, 0.6667, 0.2213], ["Si", 0.3333, 0.1667, 0.2213], ["Si", 0.5, 0.5, 0.2213], ["Si", 0.6667, 0.8333, 0.2213], ["Si", 0.5, 1.0, 0.2213], ["Si", 0.6667, 0.3333, 0.2213], ["Si", 0.8333, 0.6667, 0.2213], ["Si", 0.8333, 0.1667, 0.2213], ["C", 0.1667, 0.6667, 0.2352], ["C", 0.3333, 0.0, 0.2352], ["C", 0.1667, 0.1667, 0.2352], ["C", 0.3333, 0.5, 0.2352], ["C", 0.5, 0.8333, 0.2352], ["C", 0.5, 0.3333, 0.2352], ["C", 0.6667, 0.6667, 0.2352], ["C", 0.8333, 0.0, 0.2352], ["C", 0.6667, 0.1667, 0.2352], ["C", 0.8333, 0.5, 0.2352], ["C", 0.0, 0.8333, 0.2352], ["C", 0.0, 0.3333, 0.2352], ["H", 0.1667, 0.6667, 0.2587], ["H", 0.3333, 0.0, 0.2587], ["H", 0.1667, 0.1667, 0.2587], ["H", 0.3333, 0.5, 0.2587], ["H", 0.5, 0.8333, 0.2587], ["H", 0.5, 0.3333, 0.2587], ["H", 0.6667, 0.6667, 0.2587], ["H", 0.8333, 0.0, 0.2587], ["H", 0.6667, 0.1667, 0.2587], ["H", 0.8333, 0.5, 0.2587], ["H", 0.0, 0.8333, 0.2587], ["H", 0.0, 0.3333, 0.2587], ["O", 0.5707, 0.5996, 0.7402], ["Nb", 0.6909, 0.5332, 0.7714], ["Nb", 0.8419, 0.1607, 0.8625], ["O", 0.6625, 0.3202, 0.9647], ["Nb", 0.2975, 0.265, 0.7742], ["O", 0.6663, 0.8425, 0.6391], ["O", 0.1318, 0.9091, 0.8499], ["O", 0.4082, 0.4836, 0.8551], ["N", 0.7103, 0.948, 0.7713], ["Nb", 0.021, 0.7149, 0.9374], ["N", 0.0932, 0.6049, 0.737], ["O", 0.4859, 0.0895, 0.9135], ["O", 0.0582, 0.4399, 0.7825], ["O", 0.5046, 0.7435, 0.8226], ["O", 0.3464, 0.5167, 0.9118], ["Nb", 0.6524, 0.6374, 0.7045], ["O", 0.0669, 0.7098, 0.8135], ["Nb", 0.8423, 0.5302, 0.6598], ["O", 0.5465, 0.4156, 0.9023], ["O", 0.2993, 0.3888, 0.8004], ["O", 0.162, 0.83, 0.6382], ["Nb", 0.9882, 0.4926, 0.8149], ["O", 0.9694, 0.0786, 0.8687], ["Nb", 0.1163, 0.0331, 0.8787], ["O", 0.8039, 0.8171, 0.6922], ["O", 0.965, 0.4797, 0.6378], ["O", 0.6539, 0.8279, 0.9642], ["O", 0.6055, 0.772, 0.9075], ["O", 0.2126, 0.0905, 0.7977], ["Mg", 0.1621, 0.9706, 0.6628], ["O", 0.5292, 0.0209, 0.9645], ["Nb", 0.9108, 0.4795, 0.8909], ["O", 0.4613, 0.1581, 0.6872], ["O", 0.9618, 0.6385, 0.688], ["O", 0.3923, 0.8813, 0.8664], ["O", 0.6502, 0.1679, 0.8611], ["Mg", 0.7861, 0.9321, 0.932], ["N", 0.0778, 0.9287, 0.9123], ["O", 0.1763, 0.3557, 0.6387], ["N", 0.6616, 0.475, 0.6852], ["O", 0.1726, 0.3149, 0.9632], ["Nb", 0.3784, 0.3876, 0.8888], ["Nb", 0.3776, 0.0342, 0.7195], ["N", 0.5399, 0.051, 0.7409], ["Nb", 0.0281, 0.7249, 0.7287], ["O", 0.3578, 0.3566, 0.6869], ["Nb", 0.4998, 0.8439, 0.6673], ["Nb", 0.1549, 0.1432, 0.9453], ["O", 0.959, 0.33, 0.8863], ["O", 0.3461, 0.6621, 0.6403], ["O", 0.3507, 0.6755, 0.9639], ["O", 0.9938, 0.1166, 0.6921], ["Nb", 0.8594, 0.0065, 0.668], ["O", 0.3382, 0.1641, 0.8702], ["Nb", 0.0648, 0.3987, 0.7402], ["Mg", 0.5461, 0.8127, 0.8675], ["N", 0.8757, 0.2542, 0.7355], ["Nb", 0.6944, 0.8515, 0.8068], ["O", 0.8314, 0.6647, 0.6361], ["Nb", 0.6756, 0.161, 0.9375], ["Mg", 0.1779, 0.7444, 0.8578], ["O", 0.0952, 0.6537, 0.9007], ["Nb", 0.49, 0.322, 0.6652], ["O", 0.7493, 0.3353, 0.9142], ["O", 0.6782, 0.9754, 0.6923], ["O", 0.6585, 0.3431, 0.6376], ["O", 0.01, 0.5511, 0.9609], ["N", 0.9788, 0.0092, 0.9616], ["O", 0.9025, 0.2795, 0.8299], ["O", 0.7198, 0.9645, 0.8437], ["O", 0.4918, 0.6558, 0.6844], ["O", 0.8795, 0.503, 0.8527], ["Nb", 0.068, 0.8893, 0.8047], ["O", 0.3326, 0.1618, 0.6386], ["O", 0.8566, 0.6842, 0.9638], ["O", 0.1721, 0.9007, 0.7055], ["O", 0.7454, 0.0752, 0.9092], ["O", 0.322, 0.138, 0.7413], ["O", 0.171, 0.4605, 0.6974], ["O", 0.16, 0.5638, 0.8379], ["O", 0.4764, 0.4708, 0.6377], ["Nb", 0.463, 0.0793, 0.8746], ["N", 0.5271, 0.5254, 0.9607], ["O", 0.3182, 0.1572, 0.9644], ["O", 0.3908, 0.8598, 0.6946], ["O", 0.6795, 0.6629, 0.7957], ["O", 0.1893, 0.2189, 0.9052], ["O", 0.8215, 0.1717, 0.9641], ["O", 0.5114, 0.3617, 0.7725], ["O", 0.8447, 0.1412, 0.6399], ["O", 0.8483, 0.6034, 0.913], ["Mg", 0.6716, 0.4708, 0.9373], ["O", 0.1629, 0.8426, 0.9648], ["O", 0.9045, 0.8959, 0.8127], ["Nb", 0.7121, 0.0542, 0.7366], ["Nb", 0.4839, 0.6513, 0.9399], ["O", 0.997, 0.986, 0.6395], ["O", 0.4959, 0.9735, 0.6387], ["O", 0.1798, 0.3062, 0.7483], ["Mg", 0.3312, 0.5502, 0.8243], ["Nb", 0.2963, 0.4801, 0.6691], ["O", 0.0536, 0.8407, 0.7646], ["O", 0.8108, 0.6204, 0.7357], ["O", 0.8181, 0.4898, 0.7909]]}, "definitions": "The barrier for holes is the channel's valence edge less the insulator's, and that for electrons is the insulator's conduction edge less the channel's. By our own rule, the glass's valence edge passes over one filled level for every 20 anions, which in oxides usually puts it 0.2 to 0.7 eV under the highest, and with nitrogen can put it further. Its conduction edge passes over up to as many empty levels that are spread over fewer than ten atoms.", "run_times": ["r²SCAN and HSE06 on the channel's crystal (8 atoms): 8 s on 16 vCPUs (Intel Xeon).", "melt, quench and vibrations of the glass with PET-MAD, 6 runs (105 atoms): 1,628 to 2,137 s each on 4 vCPUs (AMD EPYC).", "r²SCAN relaxation of the glass in the DFT code, 6 runs (105 atoms): 255 to 582 s each on 16 vCPUs (AMD EPYC, Intel Xeon).", "levels of the glass in the DFT code, once with HSE06 and twice with dielectric-dependent PBE0, 6 runs (105 atoms): 247 to 848 s each on 16 vCPUs (AMD EPYC, Intel Xeon).", "melt and quench of the insulator on the channel with PET-MAD, 10 runs (272 atoms): 800 to 2,025 s each on 16 vCPUs (AMD EPYC, Intel Xeon).", "r²SCAN relaxation of the stack in the DFT code, 10 runs (368 atoms): 185 to 612 s each on 16 vCPUs (AMD EPYC, Intel Xeon)."]}